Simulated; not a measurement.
{"formula": "Sr4SnS5", "space_group": "I4", "property": "refractive index and optical absorption", "method": {"name": "r²SCAN+rVV10 by independent particles, moved to HSE06's gap, without excitons, local fields, phonons or spin–orbit coupling", "program": "dft", "known_error": "In our tests on 54 crystals with direct gaps over 1.2 eV, it missed the refractive index measured below the gap by 3% on average, while Abbe numbers were about a quarter too high, and absorption near the edge was often only half the measured."}, "notes": ["The onsets share the error of HSE06's gap. In our tests on 150 semiconductors to which it gave 1 to 4 eV, HSE06 missed the measured gap by 0.3 eV on average, and was up to about 1 eV too narrow in ionic ones.", "Coordinates of k are in the reciprocal axes of the conventional cell.", "The remaining notes are on the crystal's structure and ground state.", "The gap in r²SCAN+rVV10 is typically 20 to 30% too narrow, by our tests."], "structure": {"cell": {"a": 9.461, "c": 6.015}, "sites": [["Sr", "8c", 0.1014, 0.2993, 0], ["Sn", "2a", 0, 0, 0.4887], ["S", "2a", 0, 0, 0.0578], ["S", "8c", 0.0999, 0.3, 0.4983]], "relaxed_in": "r²SCAN+rVV10", "starting_structure": "a calculated one from the Alexandria database"}, "values": {"refractive_index_at_long_wavelengths": 2.36, "electronic_permittivity": 5.55, "refractive_index_at_589_nm": 2.55, "refractive_index_at_589_nm_by_polarisation": {"across c": 2.48, "along c": 2.69}, "birefringence_at_long_wavelengths": 0.073, "birefringence_at_589_nm": 0.212, "abbe_number": 6.4, "onset_of_direct_absorption_at_1_per_μm_eV": 2.86, "onset_above_band_gap_eV": 0.29, "onset_of_direct_absorption_at_10_per_μm_eV": 2.86, "direct_absorption_at_589_nm_per_μm": 0, "efficiency_of_an_ideal_solar_cell_0.5_μm_thick_by_direct_absorption_percent": 5.5}, "ground_state": {"method": "r²SCAN+rVV10", "program": "dft", "energy_above_hull_meV_per_atom": 24, "magnetic_order": "none"}, "notes_on_the_results": {"notes": ["Every transition is moved up by 0.37 eV, which makes the least direct gap 2.86 eV, as in HSE06. The band gap in HSE06 is 2.57 eV, and without phonons nothing is absorbed between the two.", "The transition across r²SCAN+rVV10's least direct gap, at the zone-boundary point k = (0.5, 0, 0.5), is allowed: its Kane energy 2|p|²/m is 4.01 eV, as a mean over polarisations (0.01 across c and 12 along c).", "Some polarisation reaches 1 per μm at 2.86 eV, and at 3.35 eV all of them do, a spread of 0.49 eV. By axis, it is first reached at 3.35 eV across c and 2.86 eV along c.", "Up to 10 eV, the mean ε₂, smoothed, has peaks of 12 at 5.1 eV and 5.4 at 7.8 eV.", "Sunlight (AM1.5G) offers 5.4 mA/cm² above the band gap of 2.57 eV, of which a film 500 nm thick on a mirror, with no reflection at its front, absorbs 2.7 by direct transitions. With only the radiative loss of a perfect absorber with that gap, a film's efficiency would be 5.5%."]}, "run_times": {"this_property": ["HSE06 single point with band energies (10 atoms, 45 k-points, bands at 6 k-points): 40 s on 16 vCPUs (AMD EPYC).", "r²SCAN+rVV10 single point with independent-particle optics, 2 runs (10 atoms, 81 k-points): 36 s (1 k-point for the optics, 39 empty bands) and 5.3 min (69 empty bands) on 4 vCPUs (AMD EPYC).", "Together these used 34 vCPU-minutes."]}}